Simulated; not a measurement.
{"formula": "Co3FeSe4", "space_group": "Cm", "property": "orbital make-up of the electronic states", "method": {"name": "r²SCAN, with Löwdin's projections of the states", "program": "our DFT code", "known_error": "In our tests on 61 crystals, our DFT code and VASP agreed within 0.05 eV on a centre and 1 point on a share nine times in ten, but another choice of orbitals often changes a share by 10 to 60% of itself, and typically moves a centre by 0.1 eV, or by 0.3 for an early metal's d and 0.7 for a metal's p."}, "notes": ["Our DFT code projects the states on free atoms' orbitals, made orthogonal by Löwdin's method, and our own script averages over energy, so counts and shares are approximate.", "A shell's centre is the mean energy of the middle 80% of its filled states, over all its element's atoms, and its marks are the means around their 10% and 90% points. Its count includes its share of the bonds, so a formally empty shell has one too.", "Energies are from the Fermi level, and states are counted down to −12 eV, or −17 for Se 4p. A shell may have gaps between its marks, so its centre is a mean and needn't be a level. Weight in a distant band can pull a mark far out, and the centre too.", "Densities of states are of both spins, and are converged to about 5%, except beside narrow peaks and in dips. Those at the Fermi level are averaged over about 0.1 eV, so beside a steep edge they take in its tail.", "The rest of the states lies in shells that aren't named, such as most elements' outer s, or in no orbital, as between the atoms. Most metals' empty p shells aren't projected on, so their neighbours' counts and shares take in part of that weight.", "These states are calculated without spin–orbit coupling, which would split Se 4p.", "The remaining notes are on the crystal's structure and ground state.", "r²SCAN can give a metal moments that are too large, or that the real one lacks, and can choose the wrong order."], "caution": "The crystal's structure or ground state is in some doubt; see the notes after the results.", "values": {"filled_shells": {"Co 3d": {"electrons_per_atom": 7.6, "centre_eV": -2.73, "lower_mark_eV": -4.8, "upper_mark_eV": -0.9}, "Fe 3d": {"electrons_per_atom": 6.5, "centre_eV": -3.52, "lower_mark_eV": -5.3, "upper_mark_eV": -1.0}, "Se 4p": {"electrons_per_atom": 4.7, "centre_eV": -3.78, "lower_mark_eV": -5.6, "upper_mark_eV": -1.3}}, "states_at_the_fermi_level_per_eV_per_atom": 0.092, "mean_states_per_eV_per_atom_in_ranges_from_the_fermi_level": {"−1.5 to 0 eV": 0.78, "−0.3 to 0 eV": 0.18, "0 to 0.3 eV": 0.19, "0 to 1.5 eV": 0.84}, "shares_at_the_fermi_level_percent": {"Co 3d": 74, "Se 4p": 16, "Fe 3d": 3, "the rest": 7}, "states_at_the_fermi_level_per_eV_per_atom_of_its_element": {"Co 3d": 0.18, "Fe 3d": 0.02, "Se 4p": 0.029}}, "structure": {"cell": {"a": 7.896, "b": 7.897, "c": 5.4, "beta": 91.39}, "sites": [["Co", "2a", 0, 0, 0], ["Co", "4b", 0.2312, 0.2527, 0.4992], ["Fe", "2a", 0.9783, 0, 0.5001], ["Se", "2a", 0.2404, 0, 0.747], ["Se", "2a", 0.7342, 0, 0.7578], ["Se", "4b", 0.4784, 0.2474, 0.2461]], "relaxed_in": "r²SCAN", "starting_structure": "a calculated one from the Alexandria database"}, "ground_state": {"method": "r²SCAN", "program": "our DFT code", "energy_above_hull_meV_per_atom": 39, "magnetic_order": "ferrimagnetic", "kind_of_order_is_decided_in_this_method": false}, "notes_on_the_results": {"notes": ["Within 1.5 eV of the Fermi level the density of states, per eV and atom and averaged over about 0.1 eV, is highest (1.58) at −1.30 eV. It stays above half of that from −1.68 to −0.98 eV, which reaches beyond those 1.5 eV. Within 1.5 eV of the Fermi level it is lowest (0.076) at −0.05 eV.", "The remaining notes are on the crystal's structure and ground state.", "The crystal's relaxation began in space group P-43m with 8 atoms in the primitive cell, and didn't keep that symmetry.", "The magnetic order is undecided, since the lowest states are too close to rank with confidence.", "The ground state's bands, in r²SCAN, touch or overlap only slightly, and that functional can close a real gap."]}, "run_times": {"this_property": ["Our DFT code, r²SCAN single point with density of states (8 atoms, 7×7×7 k-mesh, 12×12×12 k-mesh for the density of states, spin-polarised): 2.5 min on 16 vCPUs (AMD EPYC)."]}}